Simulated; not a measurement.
{"formula": "Pb2ZnF6", "space_group": "P4_2/ncm", "property": "large polarons", "method": {"name": "r²SCAN, by Fröhlich's model and Feynman's solution of it, from the band masses, the Born charges and the vibrations at Γ", "program": "dft", "known_error": "In our tests on six simple semiconductors and halides, the electrons' coupling lay within 20% of the value that follows from measurements in five (listed by Devreese, arXiv:cond-mat/0004497) and was half of it in CuCl (whose measured phonon we took from memory), and holes, edges of d or f bands and compounds of Pb, Bi or Po weren't tested."}, "notes": ["Spin–orbit coupling is left out. Where an edge is made of the levels of Pb, other than s levels, it can change that carrier's mass severalfold, and the other values change with the mass.", "Masses are in electron masses, at the polar phonons' energy from each band edge, and α is the Fröhlich coupling. The model leaves out short-range forces, which can trap a carrier whatever its α.", "The remaining notes are on the crystal's structure and ground state.", "Without spin–orbit coupling, the gap in r²SCAN of a halide of Tl or Pb is typically about 10% too narrow.", "With spin–orbit coupling a gap in r²SCAN is usually too narrow, so it needn't be nearer the real one than the gap without."], "caution": "Some of these results are doubtful; see the notes after them.", "structure": {"origin_choice": 2, "cell": {"a": 5.645, "c": 15.942}, "sites": [["Pb", "8i", 0.0101, 0.0101, 0.1556], ["Zn", "4c", 0, 0, 0.5], ["F", "4a", 0.75, 0.25, 0], ["F", "4b", 0.75, 0.25, 0.75], ["F", "4e", 0.25, 0.25, 0.2579], ["F", "4e", 0.25, 0.25, 0.4662], ["F", "8i", 0.0542, 0.0542, 0.6219]], "relaxed_in": "r²SCAN", "starting_structure": "a calculated one from the Materials Project"}, "values": {"electron_frohlich_coupling": null, "electron_polaron_binding_meV": null, "electron_polaron_mass_m_e": null, "hole_frohlich_coupling": null, "hole_polaron_binding_meV": null, "hole_polaron_mass_m_e": null, "mean_longitudinal_polar_phonon_meV": null}, "ground_state": {"method": "r²SCAN", "program": "dft", "energy_above_hull_meV_per_atom": 0, "magnetic_order": "none"}, "notes_on_the_results": {"notes": ["A vibration at Γ is imaginary, at 62i cm⁻¹, so the crystal would distort. That vibration's kinetic energy is 97% F.", "ε∞ is 3.19. What follows is for the undistorted crystal, and leaves out any vibration that stays imaginary with the long wave's own field. By the others, 1/ε∞ − 1/ε₀, as a mean over directions, is 0.296. The longitudinal polar modes that screen most lie between 14 and 59 meV. One mean stands for them only roughly. Of all this, only ε∞ counts as a value.", "Electrons, at Γ: the conductivity mass is 0.77, and α uses ⟨√m⟩² = 0.77. Summed over the polar modes, α is 5.17, and with a mean phonon of 36 meV the length √(ħ/2mω) is 11.6 Å. The polaron is bound by 204 meV, and its mass is 3.3. None of these numbers for the electrons counts as a value, since the crystal would distort.", "Holes, at Γ: the conductivity mass is 1.6, and α uses ⟨√m⟩² = 2.1, over 2 bands. Summed over the polar modes, α is 8.65, and with a mean phonon of 36 meV the length √(ħ/2mω) is 7.1 Å. The polaron is bound by 388 meV, and its mass is 590. With the band's anisotropy, the coupling is taken to add to the polaron's mass as α = 12.72 would in a round band. The bands' mixing, which is left out, would make the polaron heavier. By direction and band, the masses run from about 0.74 to 26 or more, so one mass stands for them only roughly. The polaron's binding and mass are unsure, since so strongly coupled a carrier may well trap itself and hop, which a large polaron's model doesn't describe. None of these numbers for the holes counts as a value, since the crystal would distort.", "The remaining notes are on the crystal's structure and ground state.", "The ground state's band edges weren't searched for again with spin–orbit coupling, so its gap with that may be too wide."]}, "run_times": {"this_property": ["r²SCAN DFPT Γ-point phonons, permittivity and Born charges with their ground state (36 atoms, 16 k-points, further k-points of its own for the field's response): 1.9 min on 16 vCPUs (Intel Xeon).", "r²SCAN single point with band energies (36 atoms, 16 k-points, bands at 49 k-points): 42 s on 16 vCPUs (Intel Xeon).", "r²SCAN single point with band energies (36 atoms, 16 k-points, bands at 3 k-points): 19 s on 4 vCPUs (Intel Xeon).", "Together these used 43 vCPU-minutes."]}}